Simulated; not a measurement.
{"material": "monolayer GaS on VTe₂", "family": "contacts to monolayer semiconductors", "design": {"channel": "GaS", "contact": "VTe2", "face": null}, "system": "monolayer GaS on VTe₂", "channel": "GaS", "contact": "VTe₂", "contact_structure": "1T", "contact_face": "(0001)", "method": "One unstrained sheet on a slab of the contact, relaxed in r²SCAN+rVV10 by our DFT code, with 0.1 eV of Gaussian smearing, from a structure that the learned potential PET-MAD had chosen and relaxed. The free sheet's HSE06 band edges, with spin–orbit shifts from r²SCAN in VASP, are placed by the electrostatic potential at the sheet's innermost atoms. The values are the cells' weighted mean.", "check_against_measurements": {"summary": "Against published spectra of 18 monolayers on clean conductors (such as those of Bruix et al.), hole barriers were 0.20 eV off (root mean square, and 0.64 at worst), and the change from one channel to another 0.13 eV off, while three monolayer transistors' electron barriers (Xing et al. and Liu et al.) were 0.16 to 0.63 eV under the calculated ones. The change from one contact to another is much less sure: in those spectra it was 0.23 eV off, no better than predicting no change (0.20), and in devices, mostly of thicker flakes that were calculated as one sheet, it was 0.34 eV off against 0.42, a gain that rests on one laboratory's series, with only 5 of 14 large calculated changes measured at half their size or more. One more measured contact gave no result, as its relaxation didn't settle. A later comparison, with one spectrum each of MoSSe, WSSe, PtTe₂, phosphorene, arsenene and PbI₂ (such as that of Sakano et al.), was worse: their hole barriers were 0.38 eV off (0.73 for phosphorene), and a change of channel 0.41 eV, against 0.73 for predicting none. Beyond those, only the dichalcogenides of Mo and W, PtSe₂, InSe and GaSe were compared. The other properties, the metallic compounds and most of the other contacts weren't.", "properties": {"electron barrier": {"bar": "missed, with an error of 0.23 eV in a change of contact in spectra, against 0.20 for predicting no change, though it met the bar in devices and, over all the spectra, for a change of channel", "least_change_taken_as_resolved": "0.45 eV"}, "hole barrier": {"bar": "missed, with an error of 0.23 eV in a change of contact in spectra, against 0.20 for predicting no change, though it met the bar in devices and, over all the spectra, for a change of channel", "least_change_taken_as_resolved": "0.45 eV"}}, "failed": {"a barrier's change between two contacts, against spectra": "an error in a change of 0.23 eV, against a bar of 0.40 and 0.20 for predicting no change, though it beat that against devices"}}, "limits": "This is an ideal, clean and static contact to an undoped sheet, unlike a metal that is evaporated straight onto one. The free sheet's edges are moved rigidly, which leaves out the contact's screening of the gap and the mixing of their states. Barriers read from transistors can be far lower. Only pure Fe, Co and Ni have spin, and no charge density wave is looked for, though a contact's free top layer can relax into one. The sheet can shift one thin slab's work function by up to about 0.3 eV.", "definitions": "The electron barrier is the sheet's conduction edge less the Fermi level, and the hole barrier the Fermi level less its valence edge. The spacing is between the two facing planes of atoms. The work of separation parts the two without letting either relax.", "free_sheet": {"structure": "GaSe type", "lattice_A": [3.576, 3.576], "ionisation_energy_eV": 6.808, "electron_affinity_eV": 3.534}, "values": {"electron_barrier_eV": 1.21, "hole_barrier_eV": 2.064, "work_function_of_slab_underside_eV": 4.819, "vacuum_level_change_on_adding_sheet_eV": -0.069, "rigid_work_of_separation_J_per_m2": 0.276, "spacing_between_outer_planes_A": 3.418}, "cells": [{"contact_thickness": "2 layers", "contact_strains": [-0.0035, -0.0035], "area_A2": 11.07, "weight": 1, "values": {"electron_barrier_eV": 1.21, "hole_barrier_eV": 2.064, "work_function_of_slab_underside_eV": 4.819, "vacuum_level_change_on_adding_sheet_eV": -0.069, "rigid_work_of_separation_J_per_m2": 0.276, "spacing_between_outer_planes_A": 3.418}, "largest_force_eV_per_A": 0.006, "structure_from_learned_potential": {"cell_A": [[3.576, 0.0, 0.0], [-1.788, 3.097, 0.0], [0.0, 0.0, 32.39]], "symbols": ["Ga", "Ga", "S", "S", "Te", "V", "Te", "Te", "V", "Te"], "positions_A": [[1.826, 3.105, 24.312], [1.82, 3.104, 21.862], [1.825, 5.171, 25.39], [1.82, 5.169, 20.775], [0.019, -0.003, 17.354], [1.808, 1.026, 15.65], [0.019, 2.061, 13.947], [0.0, 0.0, 10.412], [1.788, 1.032, 8.709], [0.0, 2.065, 7.0]]}, "structure_after_dft": {"cell_A": [[3.576, 0.0, 0.0], [-1.788, 3.097, 0.0], [0.0, 0.0, 32.39]], "symbols": ["Ga", "Ga", "S", "S", "Te", "V", "Te", "Te", "V", "Te"], "positions_A": [[1.818, 3.106, 24.243], [1.817, 3.105, 21.805], [1.818, 5.17, 25.317], [1.817, 5.17, 20.73], [0.012, 0.003, 17.312], [1.8, 1.035, 15.591], [0.011, 2.068, 13.896], [0.0, 0.0, 10.554], [1.788, 1.032, 8.86], [0.0, 2.065, 7.136]]}}], "run_times": ["starting structure from the learned potential PET-MAD (10 atoms): 18 s on 16 vCPUs (AMD EPYC).", "r²SCAN+rVV10 relaxation in our DFT code (10 atoms): 34 s on 16 vCPUs (AMD EPYC).", "r²SCAN+rVV10 single point in our DFT code (10 atoms): 21 s on 16 vCPUs (AMD EPYC).", "r²SCAN+rVV10 single points on the whole and its two parts in our DFT code (10 atoms): 27 s on 16 vCPUs (Intel Xeon)."]}